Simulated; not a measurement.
{"series": "Au through openings in monolayer 1T-PtSe₂", "what_changes": "the opening", "about": "These values are gathered from the members' own records, and the series may have further members that aren't given here. A pair of members is compared in the methods that have both. The methods disagree on it if two put it in opposite orders, each by more than any stated margin, and it's otherwise too close to tell if one is within that margin. Signs are counted likewise. A percentage is null where the mean size is within the margin. Agreement between methods doesn't show that they're right.", "quantities": [{"quantity": "the barrier for one neutral atom to pass through, from where it lands on the upper face (0 where it falls into the opening; a low one can hide a deep trap, as it leaves out the energy to get away), in eV", "methods_and_checks": ["Plane-wave PAW DFT in our DFT code, on a neutral, free-standing sheet. r²SCAN+rVV10 (in TaS₂ and NbS₂, rev-vdW-DF2) relaxed the minima and paths, which the learned potential PET-MAD-S 1.6 proposed, and the other functionals are single points at its structures. The barriers are unchecked, as we found no measured one for a metal's passage through a known opening. Against related measurements, mostly on supported sheets or bulk crystals, r²SCAN+rVV10 missed two of our marks. Taking a top under the free atom's energy plus 0.3 eV as passable, it gave 4 of 5 reported outcomes (3 of them inferred with DFT's help), but not the only one that was blocked, Au at bilayer silica. For K on graphene it gave a binding 46% (0.46 eV) stronger, and a height just over 7% lower, than those on graphite, against marks of 25% and 7%. It met our marks on 6 bond lengths in graphene's holes (1.2% off on average; 4 are EXAFS fits of N-doped carbon powders) and on adatoms' sites and magnetism (5 of 6 right, but not Co's site). The search can miss a lower path or minimum. A second one, with other random starts and twice the effort, moved 5 of 58 random cases' barriers by over 0.1 eV: one down by 0.4 eV (53%), and four up by 8 to 14%. Another learned potential led DFT to a barrier over 0.1 eV lower in 2 of 27 (by 4 to 5%), and to such a deeper minimum in 1 of 28 (by 7% of its binding). Cells about twice as large moved 10 barriers by 0.05 eV on average (1.5% of their mean, but 45% of the smallest), and their binding energies by up to 7%, though the cases that depend most on the k-mesh weren't among them. In 4 cases VASP, on the same structures, differed by up to 0.02 eV in the barrier (at most 8%) and up to 0.13 eV in the binding energy (29% of that one)."], "members": [{"member": "no defect", "note": "The finer k-mesh moved r²SCAN+rVV10's barrier from 1.67 to 1.94 eV, so it probably depends on the cell's size too. On that mesh the guest leaves a band partly filled, which at this coverage costs an energy that a lone atom wouldn't pay.", "r²SCAN+rVV10": 1.94, "HSE06+rVV10": 2.2, "rev-vdW-DF2": 1.76, "RPBE": 1.82}, {"member": "one Pt vacancy", "note": "A trap lies on the path, out of which the atom has to climb about 1.1 eV in r²SCAN+rVV10, more than the barrier from above. A negative barrier means that those single points put the top's structure under the landing's, so that they show no barrier at that structure. In r²SCAN+rVV10 the opening holds the atom 3.8 eV more tightly than the perfect sheet does, so getting away costs more than passing. The finer k-mesh moved r²SCAN+rVV10's binding energy from 4.99 to 5.34 eV, so it probably depends on the cell's size too.", "r²SCAN+rVV10": -0.02, "HSE06+rVV10": 0.0, "rev-vdW-DF2": -0.01, "RPBE": -0.01}, {"member": "one Se vacancy in the upper face", "note": "On the way from below the atom meets a trap, out of which it has to climb about 0.9 eV in r²SCAN+rVV10, more than the barrier from that side.", "r²SCAN+rVV10": 2.57, "HSE06+rVV10": 2.68, "rev-vdW-DF2": 2.37, "RPBE": 2.38}, {"member": "two Se vacancies, one in each face and as close as they can be", "note": "In r²SCAN+rVV10 the opening holds the atom 2.6 eV more tightly than the perfect sheet does, so getting away costs more than passing.", "r²SCAN+rVV10": 1.94, "HSE06+rVV10": 2.06, "rev-vdW-DF2": 1.82, "RPBE": 1.95}], "agreement": {"margin": 0.1, "all methods": {"on_each_member's_sign": {"agree": 3, "disagree": 0, "too_close_to_tell": 1}, "on_each_pair's_order": {"agree": 5, "disagree": 1}}, "HSE06+rVV10 against r²SCAN+rVV10": {"on_each_member's_sign": {"agree": 3, "disagree": 0, "too_close_to_tell": 1}, "on_each_pair's_order": {"agree": 5, "disagree": 0, "too_close_to_tell": 1}, "mean_difference": 0.128, "mean_absolute_difference_as_percent_of_the_mean_size": 7.9, "mean_absolute_difference_in_changes_between_members_as_percent_of_their_mean_size": 9.4}, "rev-vdW-DF2 against r²SCAN+rVV10": {"on_each_member's_sign": {"agree": 3, "disagree": 0, "too_close_to_tell": 1}, "on_each_pair's_order": {"agree": 5, "disagree": 0, "too_close_to_tell": 1}, "mean_difference": -0.122, "mean_absolute_difference_as_percent_of_the_mean_size": 7.9, "mean_absolute_difference_in_changes_between_members_as_percent_of_their_mean_size": 8.9}, "RPBE against r²SCAN+rVV10": {"on_each_member's_sign": {"agree": 3, "disagree": 0, "too_close_to_tell": 1}, "on_each_pair's_order": {"agree": 5, "disagree": 0, "too_close_to_tell": 1}, "mean_difference": -0.0725, "mean_absolute_difference_as_percent_of_the_mean_size": 5.1, "mean_absolute_difference_in_changes_between_members_as_percent_of_their_mean_size": 9.4}}}, {"quantity": "the atom's binding energy in the deepest minimum that was found at the opening with the sheet's atoms in their places, from the free atom (positive where it binds), in eV", "methods_and_checks": ["Plane-wave PAW DFT in our DFT code, on a neutral, free-standing sheet. r²SCAN+rVV10 (in TaS₂ and NbS₂, rev-vdW-DF2) relaxed the minima and paths, which the learned potential PET-MAD-S 1.6 proposed, and the other functionals are single points at its structures. The barriers are unchecked, as we found no measured one for a metal's passage through a known opening. Against related measurements, mostly on supported sheets or bulk crystals, r²SCAN+rVV10 missed two of our marks. Taking a top under the free atom's energy plus 0.3 eV as passable, it gave 4 of 5 reported outcomes (3 of them inferred with DFT's help), but not the only one that was blocked, Au at bilayer silica. For K on graphene it gave a binding 46% (0.46 eV) stronger, and a height just over 7% lower, than those on graphite, against marks of 25% and 7%. It met our marks on 6 bond lengths in graphene's holes (1.2% off on average; 4 are EXAFS fits of N-doped carbon powders) and on adatoms' sites and magnetism (5 of 6 right, but not Co's site). The search can miss a lower path or minimum. A second one, with other random starts and twice the effort, moved 5 of 58 random cases' barriers by over 0.1 eV: one down by 0.4 eV (53%), and four up by 8 to 14%. Another learned potential led DFT to a barrier over 0.1 eV lower in 2 of 27 (by 4 to 5%), and to such a deeper minimum in 1 of 28 (by 7% of its binding). Cells about twice as large moved 10 barriers by 0.05 eV on average (1.5% of their mean, but 45% of the smallest), and their binding energies by up to 7%, though the cases that depend most on the k-mesh weren't among them. In 4 cases VASP, on the same structures, differed by up to 0.02 eV in the barrier (at most 8%) and up to 0.13 eV in the binding energy (29% of that one)."], "members": [{"member": "no defect", "note": "The finer k-mesh moved r²SCAN+rVV10's barrier from 1.67 to 1.94 eV, so it probably depends on the cell's size too. On that mesh the guest leaves a band partly filled, which at this coverage costs an energy that a lone atom wouldn't pay.", "r²SCAN+rVV10": 1.54, "HSE06+rVV10": 1.36, "rev-vdW-DF2": 1.39, "RPBE": 0.7}, {"member": "one Pt vacancy", "note": "The finer k-mesh moved r²SCAN+rVV10's binding energy from 4.99 to 5.34 eV, so it probably depends on the cell's size too.", "r²SCAN+rVV10": 5.34, "HSE06+rVV10": 5.16, "rev-vdW-DF2": 4.46, "RPBE": 3.45}, {"member": "one Se vacancy in the upper face", "r²SCAN+rVV10": 3.63, "HSE06+rVV10": 3.46, "rev-vdW-DF2": 3.13, "RPBE": 2.12}, {"member": "two Se vacancies, one in each face and as close as they can be", "r²SCAN+rVV10": 4.11, "HSE06+rVV10": 3.99, "rev-vdW-DF2": 3.5, "RPBE": 2.51}], "agreement": {"margin": 0.1, "all methods": {"on_each_member's_sign": {"agree": 4, "disagree": 0}, "on_each_pair's_order": {"agree": 6, "disagree": 0}}, "HSE06+rVV10 against r²SCAN+rVV10": {"on_each_member's_sign": {"agree": 4, "disagree": 0}, "on_each_pair's_order": {"agree": 6, "disagree": 0}, "mean_difference": -0.162, "mean_absolute_difference_as_percent_of_the_mean_size": 4.4, "mean_absolute_difference_in_changes_between_members_as_percent_of_their_mean_size": 1.6}, "rev-vdW-DF2 against r²SCAN+rVV10": {"on_each_member's_sign": {"agree": 4, "disagree": 0}, "on_each_pair's_order": {"agree": 6, "disagree": 0}, "mean_difference": -0.535, "mean_absolute_difference_as_percent_of_the_mean_size": 14.6, "mean_absolute_difference_in_changes_between_members_as_percent_of_their_mean_size": 19.4}, "RPBE against r²SCAN+rVV10": {"on_each_member's_sign": {"agree": 4, "disagree": 0}, "on_each_pair's_order": {"agree": 6, "disagree": 0}, "mean_difference": -1.46, "mean_absolute_difference_as_percent_of_the_mean_size": 39.9, "mean_absolute_difference_in_changes_between_members_as_percent_of_their_mean_size": 27.3}}}]}